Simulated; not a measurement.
{"formula": "Cs2MgSnBr6", "space_group": "Fm-3m", "property": "orbital make-up of the electronic states", "method": {"name": "r²SCAN+rVV10, with Löwdin's projections of the states", "program": "our DFT code", "known_error": "In our tests on 61 crystals, our DFT code and VASP agreed within 0.05 eV on a centre and 1 point on a share nine times in ten, but another choice of orbitals often changes a share by 10 to 60% of itself, and typically moves a centre by 0.1 eV, or by 0.3 for an early metal's d and 0.7 for a metal's p."}, "notes": ["Our DFT code projects the states on free atoms' orbitals, made orthogonal by Löwdin's method, and our own script averages over energy, so counts and shares are approximate.", "A shell's centre is the mean energy of the middle 80% of its filled states, over all its element's atoms, and its marks are the means around their 10% and 90% points. Its count includes its share of the bonds, so a formally empty shell has one too.", "Energies are from the valence-band top, and states are counted down to −17 eV. A shell may have gaps between its marks, so its centre is a mean and needn't be a level. Weight in a distant band can pull a mark far out, and the centre too.", "The shares of the highest filled and the lowest empty state are means over any states that are degenerate with them. Those within 0.3 eV can differ, since a flatter band nearby can outweigh that state.", "The rest of the states lies in shells that aren't named, such as most elements' outer s, or in no orbital, as between the atoms. Most metals' empty p shells aren't projected on, so their neighbours' counts and shares take in part of that weight.", "The empty d shell of Cs isn't projected on, so the other atoms' shares take in part of that weight.", "These states are calculated without spin–orbit coupling, which would split Br 4p, Cs 5p and Sn 5p.", "The remaining notes are on the crystal's structure and ground state.", "The gap of a halide in r²SCAN+rVV10 is typically 25 to 35% too narrow, by our tests."], "values": {"filled_shells": {"Cs 5p": {"electrons_per_atom": 6.0, "centre_eV": -7.52, "lower_mark_eV": -7.6, "upper_mark_eV": -7.5}, "Sn 5s": {"electrons_per_atom": 1.9, "centre_eV": -4.82, "lower_mark_eV": -7.8, "upper_mark_eV": -0.2}, "Sn 5p": {"electrons_per_atom": 1.4, "centre_eV": null, "lower_mark_eV": null, "upper_mark_eV": -2.4}, "Br 4p": {"electrons_per_atom": 5.6, "centre_eV": -2.13, "lower_mark_eV": -3.8, "upper_mark_eV": -1.2}}, "shares_within_0.3_eV_of_the_valence_band_top_percent": {"Br 4p": 65, "Sn 5s": 31, "the rest": 4}, "shares_within_0.3_eV_of_the_conduction_band_bottom_percent": {"Sn 5p": 60, "Br 4p": 6, "the rest": 34}, "shares_of_the_highest_filled_state_percent": {"Br 4p": 66, "Sn 5s": 31, "the rest": 3}, "shares_of_the_lowest_empty_state_percent": {"Sn 5p": 60, "Br 4p": 3, "the rest": 37}}, "structure": {"cell": {"a": 11.13}, "sites": [["Cs", "8c", 0.25, 0.25, 0.25], ["Mg", "4a", 0, 0, 0], ["Sn", "4b", 0.5, 0.5, 0.5], ["Br", "24e", 0.2387, 0, 0]], "relaxed_in": "r²SCAN+rVV10", "starting_structure": "a calculated one from the Alexandria database"}, "ground_state": {"method": "r²SCAN+rVV10", "program": "our DFT code", "energy_above_hull_meV_per_atom": 23, "magnetic_order": "none"}, "notes_on_the_results": {"notes": ["Part of Sn 5p lies far down, among the s bands, which pull its lower mark down to −14.4 eV, and can pull its centre too, which comes out at −5.05 eV, so neither is given as a value.", "The highest energy at which Cs 5p holds most of the states is −7.43 eV, and the next band begins 0.35 eV above that."]}, "run_times": {"this_property": ["Our DFT code, r²SCAN+rVV10 single point with density of states (10 atoms, 4×4×4 k-mesh, 9×9×9 k-mesh for the density of states): 6 s on 16 vCPUs (AMD EPYC)."]}}